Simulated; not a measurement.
{"material": "amorphous SiO₂/largely crystalline HfO₂ with an oxide layer of 50% Ag and 50% Tl", "family": "dipole layers between amorphous silica and largely crystalline hafnia", "design": {"dopant": "Ag", "codopant": "Tl", "share": 50}, "added_cations_1e14_per_cm2": {"Ag": 3.63, "Tl": 3.63}, "method": "Learned potentials made this structure. NEP89 quenched the two films, and PET-MAD relaxed them, and then, with every mass set to 25 u, melted the middle of the stack at 5000 K, held it at 3200 K for 4.5 ps, cooled it to 1400 K in 9 ps and then to 100 K, and relaxed it. r²SCAN at 500 eV (PAW, Γ point, dipole correction) then relaxed it for up to 12 steps, towards 0.12 eV/Å. Atoms tagged 0 stayed where the potentials put them, and those tagged 2 moved as one body. The undoped stacks' and crystalline oxides' values were calculated beforehand in the DFT code, with the same PAW files. A threshold shift is the vacuum step of a blank, which is the same stack with a layer of HfO₂, less this stack's.", "check_against_measurements": "This method missed its check: for six elements, differences between mean shifts were 0.32 V off, where 0.25 was allowed and predicting no change gives 0.44. That supports a large change's direction, and not its size. The other quantities are unchecked. No measured shift was compared for Ag. No measured shift was compared for Tl.", "limits": "There is no silicon channel, gate metal or fixed charge, and the layer was put at the interface by hand. The potentials have no explicit long-range electrostatics. PET-MAD's energies favour large dipoles more than r²SCAN's do, so it probably exaggerates differences between layers. The slab's free faces can set its gap. The melt's height is fixed by an assumed volume for each oxide, which the added thickness mostly repeats.", "note": "This is one small glass. Its step scatters from glass to glass by 0.6 to 1.2 V, depending on the layer, so only the mean of many is a prediction. A state's shares are as the DFT code divides it among the atoms, and another division would give other shares.", "zero_of_the_shifts": "The blank only adds HfO₂ to HfO₂, which should shift nothing, yet its vacuum step lies 0.26 ± 0.05 V from that of the stack with no layer, for an unknown cause. So the zero of these shifts is unsure by about that much, and those from the blank were mostly more negative than the measured ones.", "threshold_shift_of_all_cells_V": {"mean": -0.949, "standard_error": 0.081, "cells": 123, "mean_from_the_stack_with_no_layer": -0.672}, "r2SCAN": {"vacuum_step_hafnia_less_silica_eV": -0.169, "slab_gap_eV": 2.769, "highest_filled_state_shares": {"Si": 0.02, "O": 0.47, "Hf": 0.01, "Tl": 0.06, "Ag": 0.44}, "lowest_empty_state_shares": {"Si": 0.03, "O": 0.37, "Hf": 0.03, "Tl": 0.07, "Ag": 0.5}, "threshold_shift_V": -1.914, "largest_force_left_eV_per_angstrom": 0.115, "dopants": {"Ag": {"effective_coordination_number": 2.28, "oxygen_bond_angstrom": 2.218, "share_of_its_oxygens_on_Si": 0.67, "share_of_its_oxygens_on_Hf": 0.67}, "Tl": {"effective_coordination_number": 3.18, "oxygen_bond_angstrom": 2.642, "share_of_its_oxygens_on_Si": 0.36, "share_of_its_oxygens_on_Hf": 0.64}}, "Si_O_Si_bridges": 44, "oxygens_on_one_Si": 8, "O_O_bonds": 0}, "structure_from_the_learned_potentials": {"cell_angstrom": [10.5, 10.5, 29.0], "elements": "Si Si Si O O Si O Si O O O O O Si O Si O Si O O O Si O O Si O O O O O Si Si Si O Si Si O Si O O O O Si O Si O O O O O Si Si O O O Si Si O O O Si O O Si O O O O O O O O Hf O O O Hf O O O O O O O O O O O Hf Hf O O O O Hf O Hf Hf Hf Hf Hf O O O O Hf O Hf O Hf Hf O O O O Hf O O Hf O Hf Hf Hf O O Hf Hf O Hf Hf O O O O Hf O O O O O O O O O O O Tl Ag Ag O Ag Tl Ag Tl O Tl", "tags": "100000100111101010100010000011111100110000011010001111111110111101101000122212212212222111111221112121211212122211211122211221112212212111221221111111111111", "positions_angstrom": [[3.956, 6.285, 12.017], [4.351, 6.326, 8.891], [2.448, 8.462, 8.042], [2.838, 4.144, 6.202], [7.627, 9.33, 5.344], [5.653, 1.527, 7.792], [5.286, 0.613, 9.048], [7.677, 0.293, 6.039], [6.146, 0.677, 6.472], [0.699, 4.188, 12.602], [7.632, 7.924, 12.006], [3.877, 6.252, 10.418], [3.274, 7.674, 12.551], [7.079, 5.138, 6.144], [1.359, 8.282, 15.932], [1.261, 4.443, 6.452], [2.347, 3.901, 10.513], [0.442, 7.311, 6.393], [4.484, 9.221, 10.802], [1.574, 8.473, 6.659], [0.241, 3.421, 5.651], [9.214, 2.897, 5.967], [9.16, 5.795, 12.269], [8.537, 1.519, 5.308], [8.112, 7.9, 5.974], [5.745, 7.101, 8.733], [7.882, 7.853, 7.595], [10.353, 6.924, 7.844], [0.018, 3.094, 10.021], [10.486, 1.16, 12.009], [0.288, 7.208, 9.408], [9.706, 2.084, 10.999], [8.661, 6.938, 11.255], [0.644, 5.794, 10.11], [7.291, 6.694, 8.584], [4.309, 4.074, 6.881], [5.52, 8.79, 13.258], [6.497, 7.48, 13.075], [3.362, 9.729, 8.39], [4.557, 2.524, 7.193], [8.149, 4.062, 5.583], [8.451, 0.153, 7.456], [8.473, 1.536, 8.325], [9.764, 7.848, 10.494], [4.049, 10.371, 9.73], [7.405, 5.312, 7.736], [1.474, 8.301, 9.332], [3.285, 7.091, 7.956], [7.002, 2.208, 8.395], [9.685, 7.836, 5.54], [4.154, 9.037, 12.397], [9.568, 4.306, 12.841], [7.88, 6.256, 10.005], [3.206, 5.034, 12.692], [8.791, 3.202, 11.848], [8.596, 10.482, 16.465], [3.697, 1.285, 12.242], [8.843, 1.259, 9.876], [3.34, 10.32, 12.953], [4.376, 4.826, 8.315], [2.199, 3.868, 12.14], [5.522, 6.307, 12.451], [2.703, 2.457, 12.752], [1.009, 4.275, 9.655], [0.984, 4.418, 8.072], [3.343, 1.014, 10.646], [5.234, 1.599, 12.58], [9.368, 2.627, 7.565], [7.228, 6.885, 14.343], [7.318, 6.586, 5.41], [1.026, 5.926, 5.814], [5.529, 4.662, 5.955], [2.878, 9.925, 19.649], [3.808, 6.433, 21.87], [6.295, 1.187, 23.629], [3.808, 9.933, 21.871], [8.562, 3.151, 19.7], [6.337, 6.434, 21.672], [1.09, 6.429, 21.693], [7.434, 4.949, 19.525], [6.294, 4.685, 23.626], [3.495, 1.18, 23.689], [6.634, 10.235, 18.972], [8.734, 8.181, 23.692], [1.049, 4.68, 23.649], [6.295, 8.19, 23.622], [9.064, 2.926, 21.877], [9.899, 0.94, 16.112], [8.364, 9.738, 19.818], [5.593, 8.404, 18.503], [9.134, 10.108, 18.004], [4.488, 3.003, 17.839], [9.808, 8.237, 20.04], [6.336, 9.94, 21.668], [2.346, 6.43, 23.272], [4.742, 6.442, 18.274], [3.094, 6.308, 19.556], [3.002, 2.885, 19.388], [10.182, 1.178, 22.172], [0.348, 1.244, 18.301], [7.587, 9.932, 23.257], [1.388, 9.97, 18.075], [1.091, 9.932, 21.691], [7.122, 0.758, 16.424], [4.61, 4.596, 20.039], [2.346, 2.929, 23.272], [6.206, 8.178, 16.649], [10.179, 4.678, 22.175], [1.999, 8.093, 19.578], [7.587, 6.431, 23.259], [2.346, 9.931, 23.273], [9.064, 9.929, 21.875], [8.618, 9.059, 15.676], [4.406, 8.294, 20.118], [6.339, 2.93, 21.669], [5.803, 4.585, 18.381], [4.481, 1.232, 19.916], [9.452, 1.15, 20.048], [7.587, 2.928, 23.258], [3.494, 8.18, 23.688], [4.926, 4.683, 22.153], [7.748, 7.156, 16.205], [8.827, 6.431, 19.58], [1.092, 2.925, 21.69], [3.81, 2.932, 21.873], [0.809, 7.98, 17.803], [5.56, 1.211, 18.157], [7.361, 7.886, 19.392], [4.925, 8.184, 22.151], [4.927, 1.183, 22.152], [6.871, 2.634, 18.692], [1.05, 8.182, 23.649], [8.733, 4.678, 23.69], [1.855, 1.204, 19.838], [10.18, 8.181, 22.174], [9.847, 4.732, 20.088], [2.122, 4.598, 19.602], [2.051, 6.439, 17.752], [1.051, 1.182, 23.649], [8.737, 1.177, 23.691], [9.595, 2.878, 18.076], [9.064, 6.43, 21.88], [3.493, 4.682, 23.687], [6.938, 5.409, 16.882], [4.204, 9.965, 17.998], [9.454, 6.888, 17.667], [3.373, 6.773, 15.687], [0.074, 9.067, 14.322], [8.225, 3.646, 16.214], [9.258, 4.007, 14.343], [10.174, 1.295, 14.048], [0.813, 4.344, 16.53], [6.238, 1.117, 14.45], [2.503, 0.108, 15.768], [1.826, 2.432, 17.699], [6.264, 3.371, 11.047]]}, "structure_after_r2SCAN": {"cell_angstrom": [10.5, 10.5, 29.0], "elements": "Si Si Si O O Si O Si O O O O O Si O Si O Si O O O Si O O Si O O O O O Si Si Si O Si Si O Si O O O O Si O Si O O O O O Si Si O O O Si Si O O O Si O O Si O O O O O O O O Hf O O O Hf O O O O O O O O O O O Hf Hf O O O O Hf O Hf Hf Hf Hf Hf O O O O Hf O Hf O Hf Hf O O O O Hf O O Hf O Hf Hf Hf O O Hf Hf O Hf Hf O O O O Hf O O O O O O O O O O O Tl Ag Ag O Ag Tl Ag Tl O Tl", "tags": "100000100111101010100010000011111100110000011010001111111110111101101000122212212212222111111221112121211212122211211122211221112212212111221221111111111111", "positions_angstrom": [[3.954, 6.359, 12.049], [4.351, 6.326, 8.891], [2.448, 8.462, 8.042], [2.838, 4.144, 6.202], [7.627, 9.33, 5.344], [5.653, 1.527, 7.792], [5.226, 0.683, 9.072], [7.677, 0.293, 6.039], [6.146, 0.677, 6.472], [0.612, 4.348, 12.641], [7.566, 8.066, 11.954], [3.932, 6.273, 10.44], [3.229, 7.744, 12.513], [7.079, 5.138, 6.144], [0.4, 9.041, 15.925], [1.261, 4.443, 6.452], [2.317, 4.045, 10.547], [0.442, 7.311, 6.393], [4.406, 9.316, 10.795], [1.574, 8.473, 6.659], [0.241, 3.421, 5.651], [9.214, 2.897, 5.967], [9.107, 5.984, 12.305], [8.537, 1.519, 5.308], [8.112, 7.9, 5.974], [5.745, 7.101, 8.733], [7.882, 7.853, 7.595], [10.353, 6.924, 7.844], [0.103, 3.025, 10.033], [10.229, 1.244, 12.154], [0.252, 7.235, 9.409], [9.637, 2.154, 11.012], [8.61, 7.067, 11.239], [0.512, 5.797, 10.105], [7.291, 6.694, 8.584], [4.309, 4.074, 6.881], [5.441, 8.962, 13.195], [6.442, 7.68, 13.068], [3.362, 9.729, 8.39], [4.557, 2.524, 7.193], [8.149, 4.062, 5.583], [8.451, 0.153, 7.456], [8.473, 1.536, 8.325], [9.722, 7.943, 10.447], [3.968, 10.439, 9.719], [7.405, 5.312, 7.736], [1.477, 8.282, 9.334], [3.285, 7.091, 7.956], [7.002, 2.208, 8.395], [9.685, 7.836, 5.54], [4.051, 9.143, 12.382], [9.462, 4.458, 12.789], [7.873, 6.302, 10.013], [3.192, 5.102, 12.717], [8.754, 3.412, 11.686], [7.759, 11.2, 16.48], [3.484, 1.368, 12.148], [8.83, 1.287, 9.876], [3.206, 10.418, 12.907], [4.376, 4.826, 8.315], [2.113, 3.998, 12.172], [5.509, 6.425, 12.541], [2.498, 2.522, 12.709], [0.976, 4.298, 9.66], [0.984, 4.418, 8.072], [3.137, 1.053, 10.556], [5.022, 1.764, 12.385], [9.368, 2.627, 7.565], [7.196, 7.321, 14.414], [7.318, 6.586, 5.41], [1.026, 5.926, 5.814], [5.529, 4.662, 5.955], [1.986, 10.717, 19.592], [2.877, 7.224, 21.817], [5.365, 1.978, 23.576], [2.878, 10.724, 21.819], [7.646, 3.924, 19.636], [5.407, 7.224, 21.619], [0.16, 7.22, 21.64], [6.505, 5.725, 19.469], [5.364, 5.476, 23.574], [2.565, 1.97, 23.637], [5.706, 10.997, 18.904], [7.804, 8.972, 23.64], [0.119, 5.471, 23.596], [5.364, 8.981, 23.569], [8.134, 3.717, 21.825], [9.067, 1.647, 16.165], [7.411, 10.508, 19.787], [4.672, 9.178, 18.358], [8.259, 10.806, 18.014], [3.573, 3.781, 17.789], [8.862, 9.014, 20.013], [5.406, 10.731, 21.615], [1.416, 7.221, 23.22], [3.829, 7.197, 18.179], [2.212, 7.099, 19.515], [2.098, 3.679, 19.361], [9.252, 1.969, 22.12], [-0.553, 2.029, 18.26], [6.657, 10.722, 23.204], [0.515, 10.759, 18.029], [0.161, 10.722, 21.639], [6.3, 1.488, 16.431], [3.718, 5.387, 19.982], [1.416, 3.72, 23.22], [5.284, 8.803, 16.51], [9.249, 5.469, 22.122], [1.099, 8.892, 19.575], [6.657, 7.222, 23.207], [1.416, 10.721, 23.22], [8.134, 10.72, 21.823], [7.74, 9.783, 15.694], [3.537, 9.067, 20.032], [5.409, 3.72, 21.617], [4.897, 5.346, 18.309], [3.581, 2.011, 19.864], [8.528, 1.928, 19.995], [6.657, 3.718, 23.206], [2.564, 8.971, 23.636], [3.996, 5.474, 22.1], [6.949, 7.858, 16.296], [7.883, 7.195, 19.601], [0.161, 3.716, 21.638], [2.88, 3.723, 21.821], [-0.113, 8.775, 17.821], [4.65, 1.996, 18.11], [6.444, 8.646, 19.223], [3.994, 8.975, 22.098], [3.997, 1.974, 22.1], [5.952, 3.407, 18.644], [0.12, 8.973, 23.597], [7.803, 5.468, 23.638], [0.959, 1.988, 19.809], [9.25, 8.972, 22.122], [8.918, 5.51, 20.042], [1.231, 5.393, 19.608], [1.132, 7.239, 17.757], [0.121, 1.973, 23.597], [7.807, 1.968, 23.638], [8.68, 3.655, 18.024], [8.134, 7.221, 21.828], [2.563, 5.473, 23.635], [6.109, 6.06, 16.787], [3.3, 10.745, 17.908], [8.567, 7.625, 17.686], [2.408, 7.47, 15.663], [-0.959, 9.44, 14.221], [7.52, 4.457, 15.904], [8.973, 4.087, 14.238], [9.667, 1.694, 14.127], [-0.107, 5.15, 16.584], [5.708, 1.601, 14.391], [1.643, 0.7, 15.668], [0.909, 3.251, 17.687], [6.156, 3.505, 10.987]]}, "run_times": ["melt and quench of 2 cells with the learned potential PET-MAD, 64 runs (156 atoms): 1,989 to 6,281 s each on 4 vCPUs (AMD EPYC, Intel Xeon).", "r²SCAN relaxation, 124 runs (156 atoms): 122 to 889 s each on 16 vCPUs (AMD EPYC, Intel Xeon).", "HSE06 single point, 4 runs (156 atoms): 450 to 810 s each on 16 vCPUs (AMD EPYC, Intel Xeon)."]}